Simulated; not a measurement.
{"formula": "TlNiO3", "space_group": "Pnma", "property": "surface energy and work function", "of": {"face": "(0 1 0)", "terminations": ["O, with Ni at 0.42 Å beneath it as cut", "TlO, with O at 1.47 Å beneath it as cut"]}, "method": {"name": "r²SCAN on a slab", "program": "dft", "known_error": "In our r²SCAN tests on four faces of Fe and Ni, work functions were 0.25 to 1.0 eV too low, and Fe's mean surface energy matched measurement; other magnets' are untested."}, "notes": ["The slab was started in the crystal's magnetic order, and no other was tried at the face.", "The surface stress is rough: in our test on one face of a metal, it went from 0.8 to 1.9 N/m with the mesh and the thickness.", "The moments are sizes, for each element's outermost atoms, however deep those lie. Each is within a sphere whose radius is about 0.4 of its atom's shortest bond, so a change in that bond at the face changes the value by that alone.", "The cut breaks 14.3 Tl–O (2.24 to 2.45 Å) and 7.1 Ni–O (1.98 Å) bonds per nm², besides 7.1 Tl–O (2.72 Å) contacts, for the two new faces together.", "The slab's two sides differ, so its energy and stress are their means, and any pair of numbers is in the order of the terminations.", "The slab's atoms weren't shaken in DFT, so any distortion that orders the orbitals at the face may have been missed. In our tests with a U on six faces whose ions have a choice of orbitals, shaking lowered two surface energies, by 12 and 23%.", "The slab is bare and stoichiometric. A learned potential (PET-OMat) chose its cut and starting positions, from which r²SCAN relaxed it, with its middle held. A reconstruction may have been missed, and no other thickness was tried.", "The values leave out spin–orbit coupling.", "The remaining notes are on the crystal's structure and ground state.", "The measured crystal that matches it was made under high pressure, and may be only metastable at normal pressure.", "Without a U, r²SCAN can turn an insulating oxide or halide with moments into a metal.", "r²SCAN can give a metal moments that are too large, or that the real one lacks, and can choose the wrong order."], "caution": "Some of these results are doubtful; see the notes after them.", "values": {"mean_surface_energy_J_per_m2": 1.34, "work_function_eV": [6.2, 4.49], "mean_tensile_surface_stress_averaged_over_directions_N_per_m": 0.8, "outer_atoms_move_out_from_slab_middle_A": [{"O": 0.08}, {"Tl": -0.15, "O": 0.13}], "moment_within_spheres_of_topmost_atoms_μB": [{"Ni": 1.49}, {"Ni": 1.17}], "their_moment_within_spheres_in_the_crystal_μB": [{"Ni": 0.97}, {"Ni": 0.97}]}, "structure": {"cell": {"a": 5.35, "b": 7.572, "c": 5.236}, "sites": [["Tl", "4c", 0.0476, 0.25, 0.4849], ["Ni", "4a", 0, 0, 0], ["O", "4c", 0.4591, 0.25, 0.6023], ["O", "8d", 0.2076, 0.5559, 0.7048]], "relaxed_in": "r²SCAN", "starting_structure": "a measured one from the Crystallography Open Database", "slab": {"atoms": 40, "thickness_A": 15.1, "surface_cell": {"a": 5.24, "b": 5.35, "gamma": 90.0}}}, "ground_state": {"method": "r²SCAN", "program": "dft", "energy_above_hull_meV_per_atom": 33, "magnetic_order": "ferromagnetic"}, "notes_on_the_results": {"notes": ["In r²SCAN+U (U = 2.4 eV on Ni) the crystal is a metal. Here it's relaxed and cut without the U, which our slabs keep only for closed shells, or for magnets with a clear gap. The slab's d or f electrons may still have settled in other orbitals than the crystal's, which isn't checked directly."]}, "run_times": {"this_property": ["The learned potential PET-OMat, first guess at the structure, which DFT may not use (20 atoms): 8 s on 4 vCPUs (AMD EPYC).", "The learned potential PET-OMat, screening and relaxations of candidate slabs, 4 runs: from 98 s (at most 96 atoms, 1 face) to 3.8 min (at most 96 atoms, 10 faces) on 16 vCPUs (AMD EPYC), summing to 9.7 min.", "r²SCAN relaxation in a fixed cell, 3 runs (spin-polarised, cell with vacuum): from 76 s (40 atoms, 35 k-points, 6 steps) to 5.4 min (80 atoms, 20 k-points, 8 steps) on 16 vCPUs (AMD EPYC), summing to 8.6 min.", "r²SCAN single point, 6 runs (spin-polarised): from 45 s (20 atoms, 1,089 k-points) to 5.0 min (80 atoms, 48 k-points, cell with vacuum) on 16 vCPUs, summing to 15 min.", "Together these used 9.0 vCPU-hours.", "These runs were for 3 cuts of its faces together."]}}